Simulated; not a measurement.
{"formula": "Cs4Ga2Se5", "space_group": "P-1", "property": "refractive index and optical absorption", "method": {"name": "r²SCAN+rVV10 by independent particles, moved to HSE06's gap, without excitons, local fields, phonons or spin–orbit coupling", "program": "dft", "known_error": "In our tests on 54 crystals with direct gaps over 1.2 eV, it missed the refractive index measured below the gap by 3% on average, while Abbe numbers were about a quarter too high, and absorption near the edge was often only half the measured."}, "notes": ["The onsets share the error of HSE06's gap. In our tests on 150 semiconductors to which it gave 1 to 4 eV, HSE06 missed the measured gap by 0.3 eV on average, and was up to about 1 eV too narrow in ionic ones.", "Coordinates of k are in the reciprocal axes of the conventional cell.", "The remaining notes are on the crystal's structure and ground state.", "The gap in r²SCAN+rVV10 is typically 20 to 30% too narrow, by our tests."], "values": {"refractive_index_at_long_wavelengths": 2.09, "electronic_permittivity": 4.35, "refractive_index_at_589_nm": 2.18, "refractive_index_at_589_nm_by_polarisation": {"at 39° from b": 2.13, "at 26° from a": 2.16, "at 36° from c": 2.25}, "birefringence_at_long_wavelengths": 0.107, "birefringence_at_589_nm": 0.124, "abbe_number": 15, "onset_of_direct_absorption_at_1_per_μm_eV": 3.47, "onset_above_band_gap_eV": 0.22, "onset_of_direct_absorption_at_10_per_μm_eV": 4.06, "direct_absorption_at_589_nm_per_μm": 0, "efficiency_of_an_ideal_solar_cell_0.5_μm_thick_by_direct_absorption_percent": 1.5}, "structure": {"cell": {"a": 7.726, "b": 9.436, "c": 11.179, "alpha": 75.84, "beta": 87.34, "gamma": 80.62}, "sites": [["Cs", "2i", 0.0375, 0.1155, 0.2459], ["Cs", "2i", 0.2127, 0.5763, 0.3683], ["Cs", "2i", 0.4194, 0.8249, 0.5885], ["Cs", "2i", 0.4176, 0.7918, 0.9981], ["Ga", "2i", 0.0947, 0.4127, 0.9015], ["Ga", "2i", 0.2723, 0.2186, 0.7088], ["Se", "2i", 0.092, 0.1602, 0.9003], ["Se", "2i", 0.1382, 0.1922, 0.5315], ["Se", "2i", 0.2034, 0.4543, 0.0885], ["Se", "2i", 0.2687, 0.4837, 0.7191], ["Se", "2i", 0.4422, 0.9166, 0.2623]], "relaxed_in": "r²SCAN+rVV10", "starting_structure": "a measured one from the Crystallography Open Database"}, "ground_state": {"method": "r²SCAN+rVV10", "program": "dft", "energy_above_hull_meV_per_atom": 3, "magnetic_order": "none"}, "notes_on_the_results": {"notes": ["Every transition is moved up by 0.56 eV, which makes the least direct gap 3.25 eV, as in HSE06. That is also its band gap.", "The transition across r²SCAN+rVV10's least direct gap, at a point near k = (0.37, 0.31, −0.02), is weak: its Kane energy 2|p|²/m is 0.02 eV, as a mean over polarisations. The first transition at that point whose mean Kane energy is 1 eV or more lies 1.16 eV higher.", "Some polarisation reaches 1 per μm at 3.43 eV, and at 3.55 eV all of them do, a spread of 0.11 eV. The first polarisation lies at 29° from a and the last at 35° from b, 84° apart.", "Up to 10 eV, the mean ε₂, smoothed by 0.1 eV, has a peak of 7.6 at 6.0 eV."]}, "run_times": {"this_property": ["HSE06 single point with band energies (22 atoms, 12 k-points, bands at 9 k-points): 53 s on 32 vCPUs (AMD EPYC).", "r²SCAN+rVV10 single point with independent-particle optics (22 atoms, 24 k-points, 12-point k-mesh for the optics, 274 bands, k·p interpolation between the k-points): 64 s on 16 vCPUs (AMD EPYC).", "r²SCAN+rVV10 single point with independent-particle optics (22 atoms, 24 k-points, 1 k-point for the optics, 53 empty bands): 28 s on 16 vCPUs (AMD EPYC).", "Together these used 53 vCPU-minutes."]}}